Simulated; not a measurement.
{"formula": "NdMn3V4O12", "space_group": "R-3", "property": "electric field gradients and quadrupole couplings", "method": {"name": "r²SCAN+U (U = 1.7 eV on Mn and 1 eV on V)", "program": "our DFT code", "known_error": "In our tests on 74 crystals, none a known magnet or with a U, 83 quadrupole couplings lay typically 10% from the measured ones, but small ones can be far off, and in four salts with nearly degenerate d orbitals Fe's Mössbauer splittings were mostly 1.6 to 3 times too large."}, "notes": ["The gradients are for atoms at rest. Vzz is the tensor's principal value of largest size. A coupling is the size of eQVzz/h, for the isotope's tabulated quadrupole moment Q (Stone, IAEA, INDC(NDS)-0833, 2021). A site's number counts its element's sites in the structure's order.", "The gradients are those of the magnetic state, whose order, uneven filling of the orbitals or slight distortion can give a site a gradient or an asymmetry that the structure's symmetry forbids. Where it makes a site's atoms differ, the largest is given. An NQR line leaves out the hyperfine field of that order, which would split it.", "Any hyperfine field from the 4f moments of Nd is left out.", "The remaining notes are on the crystal's structure and ground state.", "The crystal's structure is within 0.1 Å of space group Im-3.", "Nd is calculated as trivalent, with its 4f electrons held in the core, so their moment and levels are left out. Its PAW file is pslibrary's, regenerated with an added f projector that was set by agreement with VASP.", "In our tests on oxides, the gap in r²SCAN with a U missed measured ones by 0.5 eV on average, and was about as often too wide as too narrow.", "r²SCAN+U can choose the wrong magnetic order, or give one to a crystal that really has none.", "With a U, an order of the d orbitals can distort a crystal far more than it really does."], "caution": "Some of these results are doubtful; see the notes after them.", "values": {"sites": {"Nd": {"Vzz_1e21_V_per_m2": null}, "Mn": {"Vzz_1e21_V_per_m2": 10.9, "asymmetry": 0.33, "isotope": "55Mn", "quadrupole_coupling_size_MHz": 86.7, "highest_NQR_line_MHz": 25.5}, "V1": {"Vzz_1e21_V_per_m2": 6.58, "asymmetry": 0.0, "Vzz_axis": "along c", "isotope": "51V", "quadrupole_coupling_size_MHz": 8.27, "highest_NQR_line_MHz": 1.77}, "V2": {"Vzz_1e21_V_per_m2": -5.46, "asymmetry": 0.98, "isotope": "51V", "quadrupole_coupling_size_MHz": 6.86, "highest_NQR_line_MHz": 1.32}, "O1": {"Vzz_1e21_V_per_m2": -2.89, "asymmetry": 0.51, "isotope": "17O", "quadrupole_coupling_size_MHz": 1.79, "highest_NQR_line_MHz": 0.512}, "O2": {"Vzz_1e21_V_per_m2": -2.67, "asymmetry": 0.58, "isotope": "17O", "quadrupole_coupling_size_MHz": 1.65, "highest_NQR_line_MHz": 0.468}}}, "structure": {"cell": {"a": 10.564, "c": 6.458}, "sites": [["Nd", "3a", 0, 0, 0], ["Mn", "9e", 0.5, 0, 0], ["V", "3b", 0, 0, 0.5], ["V", "9d", 0.5, 0, 0.5], ["O", "18f", 0.0159, 0.1595, 0.6809], ["O", "18f", 0.0446, 0.264, 0.0828]], "relaxed_in": "r²SCAN+U (U = 1.7 eV on Mn and 1 eV on V)", "starting_structure": "a calculated one from the Materials Project"}, "ground_state": {"method": "r²SCAN+U", "program": "our DFT code", "energy_above_hull_meV_per_atom": 30, "magnetic_order_without_4f_moments": "ferromagnetic"}, "notes_on_the_results": {"notes": ["In 10²¹ V/m², Vzz comes out as −2.0 (asymmetry 0.00) at Nd. That isn't given as a value, since the 4f electrons are frozen as a round shell, which leaves out their own gradient.", "By Löwdin's projections, V1's d orbitals hold 3.28 electrons, and dxy + dx²−y² − (dxz + dyz)/2 − dz² is +0.45, with z along the axis of Vzz; V2's d orbitals hold 3.28 electrons, and dxy + dx²−y² − (dxz + dyz)/2 − dz² is −0.41, with z along the axis of Vzz. These counts move charge from anions to cations, so they compare only between sites with like neighbours, and to about 0.03 electron. A positive imbalance makes Vzz more positive, but uneven p orbitals, which aren't counted, often outweigh it.", "Where the asymmetry is near 1, Vzz's sign and axis say little.", "The remaining notes are on the crystal's structure and ground state.", "The crystal's relaxation began in space group Im-3 with 20 atoms in the primitive cell, and didn't keep that symmetry.", "The electrons with a U may settle in several states, and this is the lowest that a search found in this cell."]}, "run_times": {"this_property": ["Our DFT code, r²SCAN+U single point with electric field gradients (20 atoms, 6×6×6 k-mesh, spin-polarised): 30 s on 16 vCPUs (AMD EPYC).", "Our DFT code, r²SCAN+U single point (20 atoms, 6×6×6 k-mesh, spin-polarised): 36 s on 16 vCPUs (AMD EPYC).", "Together these used 18 vCPU-minutes."]}}